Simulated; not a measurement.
{"formula": "Ag2ZnF8", "space_group": "P2_1/c", "property": "electronic permittivity and Born charges", "method": {"name": "HSE06 perturbation theory, with the ions held, on the structure from r²SCAN", "program": "dft", "known_error": "In our tests of HSE06 on 19 crystals without moments, the electronic permittivity was typically 2% from the measured one, and at worst 35% too low."}, "notes": ["The indices and the reflectance, at normal incidence, hold well below the gap and above the vibrations, and the polarisability is by Clausius and Mossotti's relation. A single permittivity is a mean over directions, and the single index and the reflectance follow from the mean electronic permittivity. The principal indices are listed lowest first, and the birefringence is their spread.", "Tensors have x along a and y in the plane of a and b, and a Born tensor is that of the atom at its site's listed position, with a row for each direction of the field. An element's sites are numbered in the structure's order.", "The structure's stability wasn't tested in HSE06.", "The remaining notes are on the crystal's structure and ground state.", "In our tests on oxides and fluorides of Cu or Ag that is beyond divalent, the gap in r²SCAN was typically 45 to 65% narrower than HSE06's, which may itself be too wide."], "caution": "Some of these results are doubtful; see the notes after them.", "structure": {"cell": {"a": 5.497, "b": 5.165, "c": 10.981, "beta": 108.86}, "sites": [["Ag", "4e", 0.359, 0.2246, 0.3254], ["Zn", "2a", 0, 0, 0], ["F", "4e", 0.0577, 0.1423, 0.1795], ["F", "4e", 0.1582, 0.1997, 0.4419], ["F", "4e", 0.3353, 0.6925, 0.5319], ["F", "4e", 0.4421, 0.7347, 0.2881]], "relaxed_in": "r²SCAN", "starting_structure": "a guess, made by putting other elements into another crystal's structure, and relaxing or resizing it with learned potentials"}, "values": {"electronic_permittivity": 2.96, "refractive_index": 1.72, "principal_refractive_indices": [1.479, 1.799, 1.857], "birefringence": 0.378, "reflectance_below_the_gap": 0.07, "electronic_polarisability_Å3_per_formula_unit": 13.9, "electronic_permittivity_tensor": [[3.3, 0, 0.1], [0, 2.19, 0], [0.1, 0, 3.38]], "born_charges_e": [{"site": "Ag", "mean": 2.47, "tensor": [[2.84, 0.22, 0], [0.16, 1.65, 0.35], [0.05, 0.25, 2.9]]}, {"site": "Zn", "mean": 2.73, "tensor": [[2.95, 0.44, 0.31], [-0.19, 2.18, 0.25], [0.16, -0.5, 3.07]]}, {"site": "F1", "mean": -1.03, "tensor": [[-0.91, -0.23, -0.71], [-0.14, -0.63, -0.42], [-0.49, -0.37, -1.56]]}, {"site": "F2", "mean": -1.01, "tensor": [[-1.37, 0.32, 0.66], [0.18, -0.66, -0.05], [0.66, -0.16, -0.99]]}, {"site": "F3", "mean": -1.01, "tensor": [[-1.16, -0.35, -0.59], [-0.3, -0.64, -0.18], [-0.78, -0.36, -1.23]]}, {"site": "F4", "mean": -0.78, "tensor": [[-0.88, 0.04, 0.49], [0.01, -0.81, -0.02], [0.48, -0.04, -0.66]]}]}, "ground_state": {"method": "r²SCAN", "program": "dft", "energy_above_hull_meV_per_atom": 0, "magnetic_order": "none"}, "notes_on_the_results": {"notes": ["Where the gap without exact exchange is narrow or closed, as it is here, HSE06's electronic permittivity can be far off."]}, "run_times": {"this_property": ["HSE06 single point (22 atoms, 32 k-points): 20 s on 16 vCPUs (AMD EPYC).", "HSE06 DFPT permittivity and Born charges with their ground state (22 atoms, 32 k-points, further k-points of its own for the field's response): 3.1 min on 32 vCPUs (Intel Xeon).", "Together these used 1.7 vCPU-hours."]}}